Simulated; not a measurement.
{"series": "Ta (in place of Mo) paired with another guest in Mo", "what_changes": "the other guest", "about": "These values are gathered from the members' own records, and the series may have further members that aren't given here. A pair of members is compared in the methods that have both. The methods disagree on it if two put it in opposite orders, each by more than any stated margin, and it's otherwise too close to tell if one is within that margin. Signs are counted likewise. A percentage is null where the mean size is within the margin. Agreement between methods doesn't show that they're right.", "quantities": [{"quantity": "the greatest binding energy among the forms calculated, positive where the two attract, in eV", "methods_and_checks": ["Plane-wave PAW DFT in VASP 6.6.1, at 0 K and with no zero-point energy, in one periodic supercell of the ideal crystal. The learned potential PET-MAD proposed starts, and r²SCAN relaxed them. PBEsol and RPBE are single points on those structures, scaled to each one's own volume, and might themselves prefer others. All three share r²SCAN's corrections for a denser k-mesh and for elastic images. Against five measured pairs of substitutional metals in Cu and Ag, r²SCAN's mean error is 0.03 eV (29%), and it missed our mark on their differences, so close members may be out of order. It binds six measured pairs with interstitial guests in Nb and Ta 8 to 80% too weakly, which met our mark for two interstitials, and missed it for an interstitial with a substitutional guest. Compounds haven't been checked. In three tests in Al and Cu, a larger cell moved r²SCAN's values by 0.001 to 0.08 eV (2 to 60%)."], "members": [{"member": "C (between the sites)", "note": "r²SCAN's are 2.22 Å apart.", "r²SCAN": 0.163, "PBEsol": 0.141, "RPBE": 0.145}, {"member": "H (between the sites)", "note": "r²SCAN's are 2.85 Å apart.", "r²SCAN": 0.05, "PBEsol": 0.05, "RPBE": 0.044}, {"member": "N (between the sites)", "note": "r²SCAN's are 2.19 Å apart.", "r²SCAN": 0.254, "PBEsol": 0.237, "RPBE": 0.233}, {"member": "O (between the sites)", "note": "r²SCAN's are 2.12 Å apart.", "r²SCAN": 0.29, "PBEsol": 0.277, "RPBE": 0.267}], "agreement": {"margin": 0.02, "all methods": {"on_each_member's_sign": {"agree": 4, "disagree": 0}, "on_each_pair's_order": {"agree": 6, "disagree": 0}}, "PBEsol against r²SCAN": {"on_each_member's_sign": {"agree": 4, "disagree": 0}, "on_each_pair's_order": {"agree": 6, "disagree": 0}, "mean_difference": -0.013, "mean_absolute_difference_as_percent_of_the_mean_size": 6.9, "mean_absolute_difference_in_changes_between_members_as_percent_of_their_mean_size": 8.6}, "RPBE against r²SCAN": {"on_each_member's_sign": {"agree": 4, "disagree": 0}, "on_each_pair's_order": {"agree": 6, "disagree": 0}, "mean_difference": -0.017, "mean_absolute_difference_as_percent_of_the_mean_size": 9.0, "mean_absolute_difference_in_changes_between_members_as_percent_of_their_mean_size": 6.7}}}, {"quantity": "the binding energy of the closest form calculated (r²SCAN's lowest of any within 0.15 Å of the least distance), positive where the two attract, in eV", "methods_and_checks": ["Plane-wave PAW DFT in VASP 6.6.1, at 0 K and with no zero-point energy, in one periodic supercell of the ideal crystal. The learned potential PET-MAD proposed starts, and r²SCAN relaxed them. PBEsol and RPBE are single points on those structures, scaled to each one's own volume, and might themselves prefer others. All three share r²SCAN's corrections for a denser k-mesh and for elastic images. Against five measured pairs of substitutional metals in Cu and Ag, r²SCAN's mean error is 0.03 eV (29%), and it missed our mark on their differences, so close members may be out of order. It binds six measured pairs with interstitial guests in Nb and Ta 8 to 80% too weakly, which met our mark for two interstitials, and missed it for an interstitial with a substitutional guest. Compounds haven't been checked. In three tests in Al and Cu, a larger cell moved r²SCAN's values by 0.001 to 0.08 eV (2 to 60%)."], "members": [{"member": "C (between the sites)", "note": "r²SCAN's are 1.99 Å apart.", "r²SCAN": -0.239, "PBEsol": -0.289, "RPBE": -0.266}, {"member": "H (between the sites)", "note": "r²SCAN's are 1.90 Å apart.", "r²SCAN": 0.047, "PBEsol": 0.033, "RPBE": 0.034}, {"member": "N (between the sites)", "note": "r²SCAN's are 1.96 Å apart.", "r²SCAN": -0.08, "PBEsol": -0.142, "RPBE": -0.112}, {"member": "O (between the sites)", "note": "r²SCAN's are 1.94 Å apart.", "r²SCAN": 0.024, "PBEsol": -0.013, "RPBE": 0.008}], "agreement": {"margin": 0.02, "all methods": {"on_each_member's_sign": {"agree": 3, "disagree": 0, "too_close_to_tell": 1}, "on_each_pair's_order": {"agree": 6, "disagree": 0}}, "PBEsol against r²SCAN": {"on_each_member's_sign": {"agree": 3, "disagree": 0, "too_close_to_tell": 1}, "on_each_pair's_order": {"agree": 6, "disagree": 0}, "mean_difference": -0.0407, "mean_absolute_difference_as_percent_of_the_mean_size": 41.8, "mean_absolute_difference_in_changes_between_members_as_percent_of_their_mean_size": 16.3}, "RPBE against r²SCAN": {"on_each_member's_sign": {"agree": 3, "disagree": 0, "too_close_to_tell": 1}, "on_each_pair's_order": {"agree": 6, "disagree": 0}, "mean_difference": -0.022, "mean_absolute_difference_as_percent_of_the_mean_size": 22.6, "mean_absolute_difference_in_changes_between_members_as_percent_of_their_mean_size": 7.1}}}]}